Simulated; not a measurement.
{"formula": "C26H39Cl2N2O4Sc", "space_group": "C2", "property": "refractive index and optical absorption", "method": {"name": "r²SCAN+rVV10 by independent particles, moved to HSE06's gap, without excitons, local fields, phonons or spin–orbit coupling", "program": "dft", "known_error": "In our tests on three crystals of molecules or rare-gas atoms the refractive index was 6 to 9% too high, partly because their relaxed cells are denser than the measured ones."}, "notes": ["Local fields, which are strong in a molecule or a molecular ion, would lower the index most along its bonds, and can halve the birefringence, though they hardly changed a carbonate's.", "The onsets rest on HSE06's gap, which is too narrow in such crystals, and leave out excitons, which lower a real edge and so take back much of that error, or reverse it. In our two tests, that gap lay 0.3 and 0.4 eV above the measured edge of absorption.", "The remaining notes are on the crystal's structure and ground state.", "In a crystal of molecules, the gap in r²SCAN+rVV10 was typically 35 to 45% narrower than by G₀W₀ in our tests."], "structure": {"cell": {"a": 11, "b": 14.118, "c": 8.283, "beta": 94}, "sites": [["N", "4c", 0.0993, -0.0025, 0.7716], ["H", "2a", 0, 0.6213, 0], ["H", "4c", 0.0208, 0.1789, 0.3614], ["H", "4c", 0.0338, 0.5167, 0.1909], ["H", "4c", 0.0706, 0.2758, 0.2491], ["H", "4c", 0.0607, 0.6548, 0.3871], ["H", "4c", 0.0651, 0.3712, 0.6202], ["H", "4c", 0.0966, 0.7085, 0.7832], ["H", "4c", 0.0922, 0.3185, 0.9948], ["H", "4c", 0.1001, 0.9513, 0.4255], ["H", "4c", 0.1171, 0.4327, 0.3097], ["H", "4c", 0.1188, 0.0934, 0.5785], ["H", "4c", 0.1217, 0.5708, 0.5282], ["H", "4c", 0.1433, 0.2738, 0.5444], ["H", "4c", 0.1634, 0.4627, 0.1151], ["H", "4c", 0.2037, 0.6746, 0.4922], ["H", "4c", 0.2102, 0.232, 0.0222], ["H", "4c", 0.2313, 0.3854, 0.8177], ["H", "4c", 0.2211, 0.6209, 0.202], ["H", "4c", 0.2123, 0.7737, 0.2352], ["H", "4c", 0.2415, 0.4382, 0.5267], ["Sc", "2a", 0, 0.0585, 0], ["C", "2a", 0, 0.6979, 0], ["C", "2a", 0, 0.898, 0], ["C", "4c", 0.0101, 0.2366, 0.7185], ["C", "4c", 0.0511, 0.8458, 0.8789], ["C", "4c", 0.0531, 0.7469, 0.877], ["C", "4c", 0.1002, 0.9062, 0.758], ["C", "4c", 0.1059, 0.3027, 0.6525], ["C", "4c", 0.1258, 0.4908, 0.224], ["C", "4c", 0.1447, 0.6205, 0.4337], ["C", "4c", 0.1475, 0.2667, 0.9339], ["C", "4c", 0.1678, 0.0346, 0.6387], ["C", "4c", 0.1712, 0.9495, 0.524], ["C", "4c", 0.2055, 0.312, 0.7921], ["C", "4c", 0.2056, 0.5702, 0.2982], ["O", "4c", 0.0679, 0.1944, 0.8622], ["O", "4c", 0.1474, 0.8689, 0.6276], ["Cl", "4c", 0.1935, 0.0683, 0.1656]], "relaxed_in": "r²SCAN+rVV10", "starting_structure": "a measured one from the Crystallography Open Database"}, "values": {"refractive_index_at_long_wavelengths": 1.7, "electronic_permittivity": 2.88, "refractive_index_at_589_nm": 1.73, "refractive_index_at_589_nm_by_polarisation": {"at 31° from a": 1.64, "at 27° from c": 1.75, "along b": 1.79}, "birefringence_at_long_wavelengths": 0.135, "birefringence_at_589_nm": 0.158, "abbe_number": 29, "onset_of_direct_absorption_at_1_per_μm_eV": 4.43, "onset_above_band_gap_eV": 0.17, "onset_of_direct_absorption_at_10_per_μm_eV": 4.48, "direct_absorption_at_589_nm_per_μm": 0, "efficiency_of_an_ideal_solar_cell_0.5_μm_thick_by_direct_absorption_percent": 0.0}, "ground_state": {"method": "r²SCAN+rVV10", "program": "dft", "energy_above_hull_meV_per_atom": 182, "magnetic_order": "none"}, "notes_on_the_results": {"notes": ["Every transition is moved up by 1.01 eV, which makes the least direct gap 4.27 eV, as in HSE06. That is also its band gap, to within 0.02 eV.", "The transition across r²SCAN+rVV10's least direct gap, at Γ, is forbidden or nearly so: its Kane energy 2|p|²/m is under 0.01 eV. The first transition at that point whose mean Kane energy is 1 eV or more lies 0.50 eV higher.", "Some polarisation reaches 1 per μm at 4.42 eV, and at 4.53 eV all of them do, a spread of 0.11 eV. The first polarisation lies at 38° from c and the last at 39° from a, 86° apart.", "Up to 11 eV, the mean ε₂, smoothed by 0.1 eV, has peaks of 2.6 at 4.7 eV, 1.8 at 5.7 eV and 1.7 at 6.7 eV.", "The remaining notes are on the crystal's structure and ground state.", "Its volume ends 6% smaller than in the measured structure from which it began. The calculation leaves out thermal and zero-point expansion."]}, "run_times": {"this_property": ["HSE06 single point with band energies (74 atoms, 12 k-points, bands at 6 k-points): 2.2 min on 16 vCPUs (Intel Xeon).", "r²SCAN+rVV10 single point with independent-particle optics (74 atoms, 30 k-points, 271 bands, k·p interpolation between the k-points): 97 s on 16 vCPUs (Intel Xeon).", "r²SCAN+rVV10 single point with independent-particle optics (74 atoms, 30 k-points, 1 k-point for the optics, 105 empty bands): 32 s on 16 vCPUs (AMD EPYC).", "Together these used 70 vCPU-minutes."]}}